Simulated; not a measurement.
{"formula": "Ba2AuZn4Al3", "space_group": "P-4m2", "property": "Bader charges", "method": {"name": "r²SCAN, with Bader's analysis of the density", "program": "our DFT code", "known_error": "In our tests on over 100 crystals, our DFT code's and VASP's mean charges of an element differed by 0.01 e in the median, and by about 0.3 e at most, in perchlorates, where our DFT code's match a calculation with all the electrons."}, "notes": ["Sites are numbered by element in the order of the structure's list, and are given only where an element's atoms differ by 0.05 e or more.", "A Bader charge is not an oxidation state: in a salt it's usually smaller, and in an alloy it also counts how the atoms share the space.", "Our own script averages the atoms' charges, and gives any maximum of the density on a bond between two like atoms of a non-metal or metalloid to those atoms.", "Electrons between the atoms, as in an electride, count as an atom's unless the density has a maximum there.", "The values leave out spin–orbit coupling."], "values": {"mean_charges_e": {"Ba": 1.21, "Au": -0.93, "Zn": -0.63, "Al": 0.34}, "charges_of_unlike_sites_e": {"Zn1": -0.75, "Zn2": -0.77, "Zn3": -0.5, "Al1": 0.46, "Al2": 0.28}, "mean_basin_volumes_Å3": {"Ba": 26.3, "Au": 27.0, "Zn": 22.2, "Al": 19.0}}, "structure": {"cell": {"a": 4.573, "c": 10.793}, "sites": [["Ba", "2g", 0, 0.5, 0.2496], ["Au", "1a", 0, 0, 0], ["Zn", "1c", 0.5, 0.5, 0.5], ["Zn", "1d", 0, 0, 0.5], ["Zn", "2g", 0, 0.5, 0.8739], ["Al", "1b", 0.5, 0.5, 0], ["Al", "2g", 0, 0.5, 0.6232]], "relaxed_in": "r²SCAN", "starting_structure": "a calculated one from the Alexandria database"}, "ground_state": {"method": "r²SCAN", "program": "our DFT code", "energy_above_hull_meV_per_atom": 96, "magnetic_order": "none"}, "run_times": {"this_property": ["Our DFT code, r²SCAN single point with Bader charges (10 atoms, 384 k-points): 44 s on 4 vCPUs (Intel Xeon)."]}}